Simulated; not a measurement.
{"formula": "Au3In2Sn", "space_group": "P2_1/m", "property": "optical response and colour of a metal", "method": {"name": "r²SCAN", "program": "dft", "known_error": "In our tests on 21 metals, its reflectance near 633 nm missed the measured one by 4 percentage points in the median, but by 19 to 28 in copper, TiN and AuAl₂, and in an earlier test by 38 in VN."}, "notes": ["The spectrum is that of independent particles, without local fields or spin–orbit coupling. The free electrons' damping isn't calculated, but taken as 0.1 eV. The transitions between bands are smeared by 0.1 eV, and their lifetimes, which would smooth peaks and dips, are left out.", "A reflectance is a flat surface's at normal incidence, and the colour is that of its mirror reflection in daylight. They and ε are means over polarisations. The film is free-standing and has that mean ε, and the sunlight is AM1.5G. The sphere is far smaller than the wavelength, and a value for a range is a mean over photon energy.", "r²SCAN puts the filled d bands of Au too high, so any transitions from them begin too low, in a true metal by some tenths of an eV.", "The lowest plasmon is taken as the first energy at which ε₁ rises through zero with an ε₂ under 2, or under 5 if that zero is sharp. The strongest peak of energy loss can lie far higher. Over 8 eV ε₁ often grazes zero, so the plasmon can be many eV wide, and another zero could have counted. Its energy hasn't been tested against measurement."], "structure": {"cell": {"a": 6.879, "b": 4.333, "c": 9.302, "beta": 101.07}, "sites": [["Au", "2e", 0.1465, 0.25, 0.1639], ["Au", "2e", 0.2484, 0.25, 0.5002], ["Au", "2e", 0.3471, 0.25, 0.831], ["In", "2e", 0.5496, 0.25, 0.334], ["In", "2e", 0.7434, 0.25, -0.002], ["Sn", "2e", 0.947, 0.25, 0.6668]], "relaxed_in": "r²SCAN", "starting_structure": "a calculated one from the Alexandria database"}, "values": {"unscreened_plasma_energy_of_free_electrons_eV": 6.66, "least_unscreened_plasma_energy_over_polarisations_eV": 6.1, "polarisation_of_plasmon_and_onset": "in the direction in which the crystal conducts best", "lowest_plasmon_eV": 10.64, "interband_onset_eV": null, "reflectance_percent": {"450 nm": 83, "550 nm": 83, "633 nm": 82, "650 nm": 83}, "permittivity_at_633_nm": {"ε1": -26, "ε2": 16}, "interband_ε2": {"0.5 eV": 164, "0.75 eV": 96, "1 eV": 56, "1.25 eV": 36, "1.5 eV": 27, "2 eV": 16, "3 eV": 4.9, "5 eV": 3.5}, "plasmonic_quality_−ε1/ε2_at_633_nm": 1.6, "colour_CIELAB": {"L*": 93, "a*": 0, "b*": 0, "C*": 1}, "sunlight_absorbed_by_an_opaque_piece_percent": 15, "daylight_through_a_10_nm_film_percent": 20, "width_of_hyperbolic_range_eV": 0.0, "absorption_of_a_small_sphere_in_water_um2_per_um3": {"400 to 700 nm": 8.3, "700 to 1350 nm": 1.6}, "mean_interband_ε2_from_800_to_2500_nm": 68}, "ground_state": {"method": "r²SCAN", "program": "dft", "energy_above_hull_meV_per_atom": 65, "magnetic_order": "none"}, "notes_on_the_results": {"notes": ["The free electrons' plasma energy is 6.66 eV (7.2 along b, 6.7 at 20° from c and 6.1 at 31° from a). The plasmon is given for light polarised in the direction in which the crystal conducts best. With the transitions between bands, the lowest plasmon lies at 10.64 eV, where that polarisation's ε₁ rises through zero and ε₂, with the free electrons' part, is 1.3.", "Up to 8 eV, the mean ε₂ of the transitions between bands has a local peak of 3.5 at 5.2 eV. For light polarised in the direction in which the crystal conducts best, the ε₂ of the transitions between bands is already over 1 at 0.3 eV, the lowest energy that is looked at, so no onset is given. A clear window, in which it stays under 1 just above the plasmon, is looked for only where the plasmon lies under 5 eV.", "At 633 nm, depending on the polarisation, the reflectance runs from 77 to 86%, a contrast of 9 points.", "Between 0.5 and 5 eV, a small sphere of it in water absorbs with its most prominent peak at 4.20 eV, where its cross-section for each volume is 162 μm² per μm³ and ε is −3.7 + 2.4i for the polarisation that absorbs most. The sphere's plasmon needs ε₁ near −3.5 and a small ε₂."]}, "run_times": {"this_property": ["r²SCAN single point with independent-particle optics (12 atoms, 240 k-points, 120-point k-mesh for the optics, 177 bands, k·p interpolation between the k-points): 1.9 min on 16 vCPUs (Intel Xeon)."]}}